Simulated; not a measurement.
{"step": "Ir(C2H4)* → Ir* + C2H4*", "covered_by": "CO*, 4 in the cell, or 3.9 a nm²", "face": "Ir(111)", "about": "Part of a network of reactions for the thermal atomic layer deposition of Ir on itself. The slab was cut from the crystal at rev-vdW-DF2's lattice (a = 3.859 Å), and is 11.1 Å thick, with its lowest 67% of atoms held. In rev-vdW-DF2's tests of this slab with Cl, CO and an adatom, a finer k-mesh than the energies' moved an energy of adsorption by up to 0.02 eV (1.0%), a wider cell (where the site was the same) by 0.05 eV (2.3%), and more held layers by 0.06 eV (2.9%), where the percentages are of those energies' mean size.", "method": "Plane-wave PAW DFT in our DFT code. rev-vdW-DF2 made the structures and vibrations, from starts that learned potentials proposed, and r²SCAN+rVV10, optB88-vdW and RPBE are single points on those structures. optB88-vdW is close kin to rev-vdW-DF2, so their agreement shows little. RPBE has no dispersion, so it binds large fragments too weakly, to the slab and to each other. A star marks what is adsorbed. Energies are electronic, with no zero-point energy unless they say so. PET-MAD ran with D3 dispersion. The slab is Ir96, with its lowest 64 atoms held, in a cell of 1.03 nm² by 27.5 Å, with a dipole correction. Its k-mesh is 2×2 shifted for structures and 3×3 shifted for energies, which are extrapolated from a Gaussian smearing of 0.2 eV. Each energy had a search for lower electronic states. rev-vdW-DF2's also tested for a magnet, and the other methods have spin only where it found one. In a bond or a structure the slab's atoms are marked (s) and the layer's (l), and z is from the slab's highest atom under the layer alone. Atoms count as bonded within 1.22 times the sum of their covalent radii plus 0.1 Å, and hollows of different stacking aren't told apart. Wavenumbers are with the slab held still, so by the reduced mass the stretch of a bond to one of its atoms is too low, by up to about half where that atom is much the lighter. The layer is held still too, so the stretch of a heavy atom's bond to one of its light atoms can be several times too low. The layer's copies are spectators, and whatever the equation names is added to them. Every structure has that same count, which stay whole on the slab but are arranged anew, and its energy is taken against the layer alone, as its own search arranged it, which needn't be the lowest way. What is added can squeeze the spectators into the rest of a small cell, which can cost more than on a wide face at this coverage. Only a metal atom that is added, bare or in a complex, may bond to spectators, and not if one of its ligands is their like. Any other bond to one counts as another species, and so as another step. Whether such a layer would form, or last at a process's temperature, isn't tested here. Each reactant and product is at its lowest found, in a cell of its own with the whole layer.", "the_layer_alone_in_rev-vdW-DF2": {"copies_by_their_bonds": {"C to 1 Ir": 4}}, "search": "The learned potential PET-MAD began 32 scans, tried tops in 112 further arrangements of the spectators, and refined the lowest. A further search put DFT's top on the clean face among the spectators. DFT tried only the lowest few paths, and a lower one may exist. Moves between sites, of the spectators too, are taken to be faster than the step.", "known_errors": ["Against 15 barriers of small molecules on Ru, Rh, Ir and NiAl, derived from measurements (three are those of functionals that match molecular beams, one of them RPBE), the mean absolute error was 0.41 eV (46% of the mean size) in rev-vdW-DF2, 0.50 (55%) in r²SCAN+rVV10, 0.35 (39%) in optB88-vdW and 0.16 (18%) in RPBE. On average rev-vdW-DF2 put the 7 from the gas 0.56 eV (77%) too low, the 5 splittings on the surface 0.29 eV (31%) too low and the 3 recombinations 0.28 eV (22%) too high. In rev-vdW-DF2, 29 differences between them of over 0.2 eV (0.87 on average) were 58% off, and 86% had the right sign. So rev-vdW-DF2 missed our pass mark (0.2 eV and 25%, with differences under 50% off and 85% right in sign). RPBE met it. Trends between faces are barely tested. No measured case had a halogen, a precursor or a large ligand, or was on Mo or a silicide.", "In all 26 whole reactions that were checked against tabulated enthalpies (of metal halides, carbonyls and RuO₄), all four methods put the way from the gaseous precursor to the film too far uphill, by a mean 1.6 to 1.9 eV a molecule (47% to 57% of the mean size). Their spread doesn't show this error, and how it's shared among the steps is unknown.", "That check is of clean faces. Among spectators only two values were checked, water's binding among O on Ru and CO's barrier to burning among O on Rh (with 0.44 of a layer, against the measured 0.5), and the mean absolute error was 0.18 eV (20% of the mean size) in rev-vdW-DF2, 0.33 (37%) in r²SCAN+rVV10, 0.18 (21%) in optB88-vdW and 0.27 (30%) in RPBE. These are too few for a pass.", "A lower arrangement may exist. A fragment that is no step's reactant has seldom had such a start.", "Of 161 random states and tops on covered faces, a search twice as long from another seed found one lower by over 0.1 eV for 29 (18%), by 1.12 eV at most, and only a higher one for 25. It found one for 1 of the 2 that had none.", "In 14 random cases with no spin in the narrower cells, VASP's r²SCAN+rVV10 gave the saddles' heights over their two ends within 0.008 eV of this program's on average (1.0% of their mean size), and 0.04 eV at worst."], "outcome": "The top is a saddle that was converged on DFT's forces, with a negative curvature along its mode. DFT relaxations from its two sides gave the structures before and after it. Those could stop at 0.05 eV/Å, so either may be a shelf and no true minimum. It's the highest point of a path of several stages, not all of which DFT followed.", "top_above_the_reactants_eV": {"covered": {"rev-vdW-DF2": 1.38, "r²SCAN+rVV10": 1.42, "optB88-vdW": 1.36, "RPBE": 1.78, "range": "0.42 eV, 28% of their mean size (0.06 eV without RPBE)"}, "clean": {"rev-vdW-DF2": 1.09, "r²SCAN+rVV10": 1.11, "optB88-vdW": 1.12, "RPBE": 1.48}}, "top_above_the_products_eV": {"covered": {"rev-vdW-DF2": 0.3, "r²SCAN+rVV10": 0.31, "optB88-vdW": 0.28, "RPBE": 0.21, "range": "0.10 eV, 36% of their mean size (0.03 eV without RPBE)"}, "clean": {"rev-vdW-DF2": 0.41, "r²SCAN+rVV10": 0.36, "optB88-vdW": 0.45, "RPBE": 0.44}}, "reaction_energy_eV": {"covered": {"rev-vdW-DF2": 1.08, "r²SCAN+rVV10": 1.11, "optB88-vdW": 1.08, "RPBE": 1.56, "range": "0.48 eV, 40% of their mean size (0.03 eV without RPBE)", "signs": "agree"}, "clean": {"rev-vdW-DF2": 0.68, "r²SCAN+rVV10": 0.74, "optB88-vdW": 0.67, "RPBE": 1.04}}, "rise_of_the_top_from_the_clean_face_eV": {"rev-vdW-DF2": 0.5, "r²SCAN+rVV10": 0.53, "optB88-vdW": 0.43, "RPBE": 0.68, "range": "0.25 eV, 47% of their mean size (0.10 eV without RPBE)", "signs": "agree"}, "rates": {"about": "By transition-state theory, at kT/h over the highest in free energy of the top and the two sides, with no tunnelling, diffusion or count of equivalent paths. Where two fragments meet, a constant is per site, and is to be multiplied by both coverages. The adsorbate's atoms vibrate harmonically on a rigid slab, with imaginary modes and those under 50 cm⁻¹ raised to that, which understates the entropy of what is loosely bound. They leave out the layer's own vibrations and the entropy of its arrangements.", "°C": [200, 300, 400], "forward": {"rev-vdW-DF2_zero_point_change_to_the_top_eV": -0.03, "rev-vdW-DF2_prefactor_over_the_top_at_300_°C_per_s": "1.1e+12", "log10_rate_constant_per_s": {"rev-vdW-DF2": [-2.3, 0.2, 2.0], "r²SCAN+rVV10": [-2.7, -0.1, 1.7], "optB88-vdW": [-2.1, 0.3, 2.1], "RPBE": [-6.5, -3.3, -1.0], "range": [4.4, 3.6, 3.1], "range_without_RPBE": [0.6, 0.4, 0.4]}}, "backward": {"rev-vdW-DF2_zero_point_change_to_the_top_eV": -0.03, "rev-vdW-DF2_prefactor_over_the_top_at_300_°C_per_s": "5.4e+12", "log10_rate_constant_per_s": {"rev-vdW-DF2": [9.9, 10.4, 10.8], "r²SCAN+rVV10": [9.8, 10.3, 10.7], "optB88-vdW": [10.1, 10.6, 10.9], "RPBE": [10.8, 11.1, 11.4], "range": [1.0, 0.8, 0.7], "range_without_RPBE": [0.3, 0.3, 0.2]}}}, "in_rev-vdW-DF2": {"apart": {"Ir(C2H4)*": "Ir to 3 Ir", "Ir*": "Ir to 3 Ir", "C2H4*": "C to 1 Ir (×2)"}, "along_the_path": {"before": {"eV_against_the_top_on_the_structures_mesh": -0.57, "parting_Ir1–C2_Å": 2.01, "bonded": "Ir to 3 Ir; C to 1 Ir"}, "top": {"eV_against_the_top_on_the_structures_mesh": 0.0, "parting_Ir1–C2_Å": 2.61, "bonded": "Ir to 3 Ir; C to 1 Ir (×2)"}, "after": {"eV_against_the_top_on_the_structures_mesh": -0.11, "parting_Ir1–C2_Å": 3.39, "bonded": "Ir to 3 Ir; C to 1 Ir (×2)"}}, "at_the_top": {"bonds_to_the_slab_Å": {"Ir1–Ir(s)": [2.49, 2.5, 2.53], "C2–Ir(s)": [2.17], "C5–Ir(s)": [2.16]}, "own_bonds_Å": {"C2–H3": 1.09, "C2–H4": 1.14, "C2–C5": 1.43, "C5–H6": 1.09, "C5–H7": 1.09}, "bader_charge_e": -0.03, "bader_charges_e": {"Ir1": -0.01, "C2": -0.11, "H3": 0.07, "H4": -0.01, "C5": -0.08, "H6": 0.05, "H7": 0.06}, "work_function_eV": {"the_layer_alone": 5.99, "with_it": 5.36}, "wavenumbers_cm-1": "54i 70 86 111 161 167 353 439 686 803 863 972 1032 1154 1248 1306 1422 2447 3012 3077 3095", "to_the_nearest_spectators_Å": ["H7–C(l) 2.96", "H6–C(l) 3.00", "Ir1–C(l) 4.08"], "structure_Å": "Ir1 0.00 0.00 1.73; C2 2.36 -1.00 2.24; H3 2.95 -0.13 2.52; H4 1.34 -1.04 2.75; C5 2.97 -2.29 2.14; H6 2.36 -3.17 2.39; H7 4.03 -2.39 2.38; Ir(s) -0.13 -1.58 -0.18; Ir(s) -1.45 0.83 -0.16; Ir(s) 1.27 0.85 -0.24; Ir(s) 2.63 -1.54 0.15; C(l) 6.61 -3.72 1.83; C(l) 2.73 -6.08 1.80; C(l) 2.75 3.02 1.81"}}, "run_times": ["a search for a fragment's layers with the learned potential PET-MAD (136 atoms): 3,047 s on 16 vCPUs (AMD EPYC).", "anneals by molecular dynamics, and relaxations with a learned potential, and not DFT (104 atoms): 102 s on one shared H100.", "relaxations with a learned potential, and not DFT (104 atoms): 1 s on one shared H100.", "rev-vdW-DF2 relaxation of a slab in our DFT code, 5 runs (104 atoms): 62 to 162 s each on 16 vCPUs (AMD EPYC).", "rev-vdW-DF2 single point on a slab in our DFT code, with a search for lower electronic states, 3 runs (104 to 111 atoms): 61 to 2,158 s each on 16 vCPUs (AMD EPYC, Intel Xeon).", "a search for a fragment's poses with the learned potential PET-MAD (103 atoms): 901 s on 16 vCPUs (Intel Xeon).", "a search for a step's saddles with the learned potential PET-MAD, 3 runs (103 to 111 atoms): 977 to 2,755 s each on 16 vCPUs (AMD EPYC, Intel Xeon).", "a search for a fragment's poses among spectators with the learned potential PET-MAD (111 atoms): 514 s on 16 vCPUs (Intel Xeon).", "rev-vdW-DF2 search for a saddle and its ends in our DFT code, with the learned potential PET-MAD choosing the steps (111 atoms): 1,318 s on 16 vCPUs (AMD EPYC).", "r²SCAN+rVV10 single point on a slab in our DFT code, with a search for lower electronic states, 2 runs (104 to 111 atoms): 226 to 672 s each on 16 vCPUs (AMD EPYC, Intel Xeon).", "optB88-vdW single point on a slab in our DFT code, with a search for lower electronic states, 2 runs (104 to 111 atoms): 69 to 117 s each on 16 vCPUs (AMD EPYC).", "RPBE single point on a slab in our DFT code, with a search for lower electronic states, 2 runs (104 to 111 atoms): 55 to 101 s each on 16 vCPUs (AMD EPYC, Intel Xeon).", "rev-vdW-DF2 force constants of an adsorbate by finite differences in our DFT code, 2 runs (111 atoms): 508 to 1,081 s each on 16 vCPUs (Intel Xeon)."]}